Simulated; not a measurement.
{"formula": "InTaO4", "space_group": "P2/c", "property": "the paramagnet's gap, local moments and mass enhancement, from its d electrons' repulsion", "method": {"name": "DFT+DMFT, starting from the crystal as relaxed in r²SCAN", "program": "w2dynamics 1.1.5; Quantum ESPRESSO 7.5; TRIQS 4.0.2", "settings": {"double_counting": "following", "kelvin": 600, "anion_u": true}, "run_in": "r²SCAN+DMFT at 600 K", "by_quantity": ["band gap: r²SCAN+DMFT at 600 K, paramagnetic"], "in_general": "Dynamical mean-field theory solves open d shells' density–density repulsion by quantum Monte Carlo, without magnetic order, spin–orbit coupling or correlations between atoms. It starts from DFT, with a fixed U lowering anions' p levels. U is from linear response (±0.5 eV), and J 70% of the atom's. Gaps are mostly within 1 eV of measurement (Fe₂O₃'s is nearly doubled), γ within about threefold. Some Mott insulators stay metallic. Its bands are r²SCAN's, or PBEsol's if that loop fails, lets a d count run away or loses a high spin. In our tests its gaps on r²SCAN's and PBEsol's bands differed by up to about 0.8 eV, either way. On r²SCAN's its γ was lower in 9 of 10 metals, typically by 15%, and so further below measurement in 8. On r²SCAN's bands over a third of the high-spin oxides of Mn, Fe and Co didn't settle, and so got no values. On PBEsol's, the fluoride MnF₂'s gap is 2 to 4 eV too narrow. Quantum ESPRESSO gives the bands and U. TRIQS gives the orbitals and lattice sums, and w2dynamics the Monte Carlo, which TRIQS repeats. Our own scripts run the loop, fit the self-energy, and derive gaps, masses and γ.", "caveats": ["A broad band may give none, though it holds many states. The gap is found from a self-energy that is continued from imaginary frequencies, so gaps that differ by under about 0.4 eV may differ only by noise.", "Hund's coupling, the double counting and the use of a U on anions were chosen here to suit measured gaps, masses and heat capacities, perhaps including this crystal's."]}, "structure": {"cell": {"a": 4.843, "b": 5.799, "c": 5.168, "beta": 91.31}, "sites": [["In", "2e", 0, 0.1772, 0.25], ["Ta", "2f", 0.5, 0.6733, 0.25], ["O", "4g", 0.2404, 0.1202, 0.5994], ["O", "4g", 0.2856, 0.3969, 0.0633]], "relaxed_in": "r²SCAN", "starting_structure": "a measured one from the Crystallography Open Database"}, "values": {"paramagnet's_state_by_DMFT_(insulator_semimetal_bad_metal_damped_metal_or_Fermi_liquid)": "insulator", "paramagnet's_gap_by_DMFT_in_eV": 5.5, "magnetic_ions'_share_of_the_states_at_the_poorer_edge_of_the_gap_by_DMFT_taken_as_0_if_there_is_no_gap_or_a_wide_band_sets_it_in_%": 0, "mass_enhancement_by_DMFT": null, "electronic_heat_capacity_coefficient_γ_by_DMFT_per_formula_unit_in_mJ/(mol_K²)": null, "paramagnet's_largest_lasting_local_moment_along_one_axis_by_DMFT_in_μB": 0.0, "largest_instantaneous_local_moment_along_one_axis_by_DMFT_in_μB": 1.31}, "notes_on_the_results": {"notes": ["DFT+DMFT of the paramagnet at 600 K, by w2dynamics and TRIQS on Quantum ESPRESSO's r²SCAN bands without spin (with a GGA's pseudopotentials). The p levels are lowered by a fixed U, from linear response in other compounds: 8 eV on O. The d shells have U from linear response in PBEsol and J at 70% of the free atom's: 2.9 and 0.45 eV for Ta. Spin–orbit coupling is left out, though in Ta it can decide the state.", "The paramagnet is an insulator, with a gap of 5.5 eV, where the bands have a gap of 5.3 eV. In their nearest 0.5 eV, the main bodies of states are 2% Ta d on the filled side and 57% Ta d on the empty one. They begin 0.3 eV further apart than the gap's edges, so the few states that set it may be of another kind.", "Ta's d shell holds 2.04 electrons with its share of the bonds (2.18 in the bands), and that number fluctuates by ±1.12. Electrons in each orbital, lowest level first (x lies along a, and z at right angles to a and b): t₂g 0.37; t₂g 0.34; t₂g (dx²−y²) 0.37; eg 0.47; eg 0.49.", "Ta's moment is 1.31 μB at any instant, as a root mean square along one axis, and 0.01 μB of that lasts rather than being screened. Its d states peak at about −6.6, +4.0 and +7.7 eV from the middle of the gap. Peaks that lie over 1 eV away are rough, and may merge. A broad band may give none, though it holds many states. The gap is found from a self-energy that is continued from imaginary frequencies, so gaps that differ by under about 0.4 eV may differ only by noise."], "on_the_method": {"caveats": ["In their nearest 0.5 eV, the main bodies of states are 2% Ta d on the filled side and 57% Ta d on the empty one. They begin 0.3 eV further apart than the gap's edges, so the few states that set it may be of another kind."]}}, "run_times": {"this_calculation": ["Quantum ESPRESSO, DFPT@PBEsol linear-response Hubbard U with its ground state (12 atoms, 1 perturbed atom, coarse k- and q-meshes): 7.0 min on 16 vCPUs (Intel Xeon)."]}}